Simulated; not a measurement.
{"formula": "K3NpTi2Se6", "space_group": "C2/m", "property": "band gap", "method": {"name": "HSE06, without phonons or spin–orbit coupling", "program": "dft", "known_error": "We have no test on such magnets, and in our tests on four magnetic dioxides of actinides HSE06 missed the measured gap by 0.3 eV on average."}, "notes": ["The least direct gap is taken within one spin.", "HSE06 can hold up moments and open a false gap in a compound that is really a metal, as many with one d electron or a mixed valence are.", "HSE06 with spin–orbit coupling isn't set up here for magnets.", "Spin–orbit coupling, which is left out, splits a partly filled f shell, and may change this gap markedly.", "Coordinates of k are in the reciprocal axes of the conventional cell.", "The remaining notes are on the crystal's structure and ground state.", "A partly filled 5f shell has several states in r²SCAN, and a calculation can end in one that is up to 0.1 eV per atom above the lowest, with another gap and another ranking of the magnetic orders.", "The ground state's moments on neptunium are the spins alone, without the orbital moments that spin–orbit coupling brings. The real moments on neptunium, and their order, may be quite different, or they may vanish.", "r²SCAN puts the filled 5f levels of neptunium too high and the empty ones too low, so the real gap may be much wider than r²SCAN's.", "r²SCAN+rVV10 can choose the wrong magnetic order, or give one to a crystal that really has none."], "caution": "The crystal's structure or ground state is in some doubt; see the notes after the results.", "structure": {"cell": {"a": 6.9, "b": 12.06, "c": 7.864, "beta": 106.83}, "sites": [["K", "2a", 0, 0, 0], ["K", "4g", 0, 0.3397, 0], ["Np", "2d", 0, 0.5, 0.5], ["Ti", "4h", 0, 0.1674, 0.5], ["Se", "4i", 0.2072, 0, 0.6951], ["Se", "8j", 0.251, 0.323, 0.6991]], "relaxed_in": "r²SCAN+rVV10", "starting_structure": "a calculated one from the Alexandria database"}, "values": {"band_gap_eV": 1.08, "gap_type": "indirect", "valence_top_at": "Γ", "conduction_bottom_at": "zone-boundary point k = (0.5, 0.5, −0.5)", "least_direct_gap_eV": 1.38, "least_direct_gap_at": "zone-boundary point k = (0.5, 0.5, −0.5)", "band_gap_with_spin_orbit_eV": null}, "ground_state": {"method": "r²SCAN+rVV10", "program": "dft", "energy_above_hull_meV_per_atom": 28, "band_gap_eV": 0.08, "band_gap_with_spin_orbit_eV": 0.0, "magnetic_order": "ferromagnetic", "kind_of_order_is_decided_in_this_method": false}, "notes_on_the_results": {"notes": ["Both edges belong to the majority spin.", "The remaining notes are on the crystal's structure and ground state.", "The magnetic order is undecided, since an order that lay near or below parallel spins in rougher runs has no final run on this structure."]}, "run_times": {"this_property": ["HSE06 single point with band energies, 2 runs (12 atoms, 3×3×3 k-mesh, bands at 8 k-points, spin-polarised): 12 to 18 min each on 16 vCPUs (Intel Xeon).", "PBEsol+U single point, 2 runs (12 atoms, 12 k-points, spin-polarised): 57 s to 5.5 min each on 4 vCPUs (Intel Xeon).", "PBEsol+U search for the lowest filling of the orbitals (12 atoms, 12 k-points, spin-polarised, light settings): 9.1 min on 4 vCPUs (Intel Xeon).", "Together these used 9.0 vCPU-hours."]}}